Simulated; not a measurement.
{"formula": "As2O5", "space_group": "P4_12_12", "property": "point defect", "of": {"defect": "Cr on As's site", "site": ["As", "4a", 0.7159, 0.7159, 0]}, "method": {"name": "r²SCAN supercell at one k-point, searched from several starting structures in PBEsol, corrected for its size, and set against HSE06's band edges", "program": "VASP 6.6.1, with our DFT code for the band edges and the permittivity, and pydefect 0.10.1 for the correction", "known_error": "Twenty-nine levels of Ti to Cu, nearly all in tetrahedral semiconductors, were 0.2 eV from measured ones on average, but both in gaps of over 3.5 eV were 0.8 too high; formation energies were 0.5 eV off for Schottky and Frenkel pairs, nearly all in halides, and a like calculation of neutral oxygen vacancies was 0.8 eV off."}, "notes": ["Where Cr has a partly filled d or f shell, its levels are less sure, since r²SCAN misplaces such a shell.", "The remaining notes are on the crystal's structure and ground state.", "A measured crystal that otherwise matches it is reported with a distortion to a lower symmetry, which the calculated one lacks.", "The gap in r²SCAN is typically 20 to 30% too narrow, by our tests."], "caution": "Some of these results are doubtful; see the notes after them.", "values": {"host_band_gap_eV": 3.69, "stable_charges": [1, 0, -1], "transition_levels": [{"charges": "+1/0", "above_valence_band_eV": 1.9, "below_conduction_band_eV": 1.78}, {"charges": "0/-1", "above_valence_band_eV": 2.94, "below_conduction_band_eV": 0.74}], "formation_energy_with_fermi_level_at_valence_band_top_eV": {"+1": -0.48, "0": 1.43, "-1": 4.37}, "formation_energy_with_fermi_level_in_mid_gap_eV": 1.37, "growth_for_these_energies": {"chemical_potentials_from_elements_at_0_K_eV": {"Cr": -4.87, "As": -1.65}, "in_equilibrium_with": ["solid AsO₂ from the Materials Project", "solid CrAsO₄ from the Materials Project"]}, "unpaired_electrons": {"+1": 0, "0": 1, "-1": 2}, "capture_of_a_carrier": {"charge_before": 0, "captures": "hole", "zero_phonon_line_eV": 1.9, "relaxation_energy_eV": 0.93, "mean_phonon_energy_meV": 84, "huang_rhys_factor": 11.1, "classical_barrier_to_nonradiative_capture_eV": 0.25, "emission_peak_if_radiative_eV": 0.97, "emission_width_at_300_K_eV": 0.69}}, "structure": {"cell": {"a": 8.609, "c": 4.634}, "sites": [["As", "4a", 0.0978, 0.0978, 0], ["As", "4a", 0.7159, 0.7159, 0], ["O", "4a", 0.4444, 0.4444, 0], ["O", "8b", 0.0244, 0.7552, 0.6742], ["O", "8b", 0.1554, 0.264, 0.7692]], "relaxed_in": "r²SCAN", "starting_structure": "a measured one from the Crystallography Open Database"}, "ground_state": {"method": "r²SCAN", "program": "our DFT code", "energy_above_hull_meV_per_atom": 0, "magnetic_order": "none"}, "notes_on_the_results": {"notes": ["Charges from +1 to −1 were calculated, in a supercell of 84 atoms whose images lie 9.8 Å apart. There, at one mean-value k-point, away from Γ, VASP relaxed 15 defect structures with PBEsol, and then, with r²SCAN, the best at each charge that the defect held. A relaxation stops, often at its first step in the second functional, once it is predicted to gain under 4 meV more in the first or 8 meV in the second, and that gain is counted. One that runs out of steps may have up to 50 meV left. The size correction (after Kumagai and Oba) uses a static permittivity of 8.1 to 10.7 by axis. Of two sites it is on the one that is lowest at a charge of +1, by 0.98 eV in PBEsol. Its other charges were started only there, and on another site its levels may differ.", "Aligned by the mean electrostatic potential, HSE06's valence-band top lies 0.91 eV below r²SCAN's, and its conduction-band bottom 0.38 eV above r²SCAN's, whose gap is 2.39 eV with the supercell's settings. Unless it is said below, a deep level stays put while those edges move, so its depth changes by that edge's shift.", "At a charge of +1, it has 4 O at 1.63 to 1.66 Å, where As had 4 O at 1.68 to 1.70 Å. At a charge of 0, with one unpaired electron and 86% of the atoms' spin on one Cr, it has 4 O at 1.69 Å, where As had 4 O at 1.68 to 1.70 Å. At a charge of −1, with two unpaired electrons and 92% of the atoms' spin on one Cr, it has 4 O at 1.73 to 1.78 Å, where As had 4 O at 1.68 to 1.70 Å.", "By these energies the crystal can't form from O₂ at 1000 K and 1 bar (−1.10 eV for O), so the growth that needs the least of that gas is taken, whether or not it is the best.", "At a charge of 0 the defect can capture a hole from the valence-band top, which frees 1.90 eV. The atoms then move, by 1.5 amu^½ Å in mass-weighted distance, and give 0.93 eV to phonons, so the emission peaks at 0.97 eV. Of that relaxation, 0.36 eV is the correction for the cell's size, mostly for the ions' polarisation beyond it. The motion and its forces are only those within the cell. By the forces that set off that motion, the phonons' mean energy is 84 meV, and so the Huang–Rhys factor is 11. That makes the band 0.66 eV wide at half its height in the cold, and 0.69 eV at 300 K. The two states' parabolas cross 0.25 eV up, which is the classical barrier to capture without light. Any error in HSE06's gap passes into these energies. Stiff modes rule the phonons' mean energy, so the Huang–Rhys factor is a lower bound. This isn't the light of a transition within Cr's own d or f shells, which wasn't calculated. The hole is taken from its band's edge, though by this method it first traps itself in this crystal, by 0.80 eV, which would lower the zero-phonon line by as much. In our tests in GaN, this method's emission peaks were 0.15 to 0.9 eV too low.", "With the Fermi level less than 0.48 eV above the valence-band top its energy is below zero, so it would form until it had pushed the Fermi level back.", "Only the nearest neighbours are listed, so longer bonds may be left out. HSE06 often makes so wide a gap too narrow, by a few tenths of an eV or, in the widest, by over 2 eV, so levels may lie further from one edge or both than is given, and one just inside the true gap may be missed. The edges' error also passes into the formation energies of charged states, and of those with a shallow or localised carrier."]}, "run_times": {"this_property": ["Our DFT code, r²SCAN single point (28 atoms, 24 k-points): 13 s on 4 vCPUs (AMD EPYC).", "Our DFT code, HSE06 single point (28 atoms, 45 k-points): 75 s on 16 vCPUs (AMD EPYC).", "Our DFT code, r²SCAN single point with band energies (28 atoms, 64 k-points, bands at 4 k-points): 26 s on 4 vCPUs (AMD EPYC).", "Our DFT code, r²SCAN DFPT Γ-point phonons, permittivity and Born charges with their ground state (28 atoms, 54 k-points, further k-points of its own for the field's response): 1.9 min on 16 vCPUs (AMD EPYC).", "pydefect, finite-size charge corrections, 16 runs: 2 to 3 s each on 4 vCPUs (AMD EPYC), summing to 35 s.", "Its runs, timed or not, include those on the perfect crystal, and any on an element, but not those behind its hull of competing phases."]}}